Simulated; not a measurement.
{"formula": "SrRhSi2", "space_group": "P2_1/m", "property": "Bader charges", "method": {"name": "r²SCAN, with Bader's analysis of the density", "program": "our DFT code", "known_error": "In our tests on over 100 crystals, our DFT code's and VASP's mean charges of an element differed by 0.01 e in the median, and by about 0.3 e at most, in perchlorates, where our DFT code's match a calculation with all the electrons."}, "notes": ["Sites are numbered by element in the order of the structure's list, and are given only where an element's atoms differ by 0.05 e or more.", "A Bader charge is not an oxidation state: in a salt it's usually smaller, and in an alloy it also counts how the atoms share the space.", "Our own script averages the atoms' charges, and gives any maximum of the density on a bond between two like atoms of a non-metal or metalloid to those atoms.", "Electrons between the atoms, as in an electride, count as an atom's unless the density has a maximum there."], "structure": {"cell": {"a": 4.625, "b": 4.05, "c": 8.422, "beta": 101.87}, "sites": [["Sr", "2e", 0.0812, 0.25, 0.1971], ["Rh", "2e", 0.3773, 0.25, 0.6095], ["Si", "2e", 0.4719, 0.25, 0.912], ["Si", "2e", 0.8317, 0.25, 0.5124]], "relaxed_in": "r²SCAN", "starting_structure": "a calculated one from the Alexandria database"}, "values": {"mean_charges_e": {"Sr": 1.33, "Rh": -1.12, "Si": -0.1}, "charges_of_unlike_sites_e": {"Si1": -0.63, "Si2": 0.42}, "mean_basin_volumes_Å3": {"Sr": 17.7, "Rh": 21.5, "Si": 19.0}}, "ground_state": {"method": "r²SCAN", "program": "our DFT code", "energy_above_hull_meV_per_atom": 18, "magnetic_order": "none"}, "run_times": {"this_property": ["Our DFT code, r²SCAN single point with Bader charges (8 atoms, 528 k-points): 11 s on 16 vCPUs (AMD EPYC)."]}}